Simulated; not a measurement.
{"formula": "C7H10CuO10", "space_group": "P-1", "property": "effective masses", "method": {"name": "r²SCAN+rVV10 without spin–orbit coupling or phonons, as the bare bands' conductivity masses, averaged over each edge's carriers at 300 K", "program": "The DFT code and BoltzTraP2 26.3.1"}, "notes": ["A carrier's mass is the harmonic mean over directions.", "The distance to the next band is the least at one k-point, among the states within 0.1 eV of the edge.", "A density-of-states mass is that of one band with both spins which would hold as many carriers.", "The moments are held in their order, which a real crystal may have lost at 300 K. Another order, even of nearly the same energy, can halve or double a heavy mass.", "Values are capped at 50 mₑ. A heavier mass is only rough, and the interpolation's noise can make it far too light.", "Coordinates of k are in the reciprocal axes of the conventional cell.", "The remaining notes are on the crystal's structure and ground state.", "r²SCAN binds monovalent Cu in oxides too weakly against divalent Cu and the metal, by about 0.1 eV for each Cu atom in our test against measurement. So it makes Cu₂O unstable against CuO and Cu, though the real one is stable.", "Without a U, the gap in r²SCAN+rVV10 of a compound with moments on an open d shell can be several times too narrow.", "r²SCAN+rVV10 can choose the wrong magnetic order, or give one to a crystal that really has none."], "caution": "Some of these results are doubtful; see the notes after them.", "structure": {"cell": {"a": 4.849, "b": 9.823, "c": 10.321, "alpha": 94.31, "beta": 96.29, "gamma": 97.49}, "sites": [["Cu", "1a", 0, 0, 0], ["Cu", "1f", 0.5, 0, 0.5], ["H", "2i", 0.049, 0.2103, 0.1901], ["H", "2i", 0.0943, 0.0552, 0.6247], ["H", "2i", 0.1574, 0.4524, 0.3759], ["H", "2i", 0.2039, 0.928, 0.691], ["H", "2i", 0.2443, 0.9231, 0.2051], ["H", "2i", 0.2345, 0.5439, 0.9066], ["H", "2i", 0.2327, 0.22, 0.4885], ["H", "2i", 0.2774, 0.7941, 0.8312], ["H", "2i", 0.4091, 0.2127, 0.3673], ["H", "2i", 0.4584, 0.9268, 0.1033], ["C", "2i", 0.1245, 0.7292, 0.3717], ["C", "2i", 0.1935, 0.2684, 0.9263], ["C", "2i", 0.2942, 0.5021, 0.3117], ["C", "2i", 0.3045, 0.6396, 0.3041], ["C", "2i", 0.3684, 0.4953, 0.8452], ["C", "2i", 0.3712, 0.3577, 0.8452], ["C", "2i", 0.4563, 0.4252, 0.2328], ["O", "2i", 0.0241, 0.3227, 0.5492], ["O", "2i", 0.01, 0.3208, 0.9766], ["O", "2i", 0.1275, 0.8514, 0.8185], ["O", "2i", 0.1343, 0.851, 0.3376], ["O", "2i", 0.2215, 0.9843, 0.6154], ["O", "2i", 0.2518, 0.1452, 0.9334], ["O", "2i", 0.3075, 0.9752, 0.133], ["O", "2i", 0.3865, 0.1763, 0.4525], ["O", "2i", 0.443, 0.2955, 0.2291], ["O", "2i", 0.4691, 0.7098, 0.228]], "relaxed_in": "r²SCAN+rVV10", "starting_structure": "a measured one from the Crystallography Open Database"}, "values": {"electron_mass_mₑ": "over 50", "electron_masses_by_direction_mₑ": {"at 26° from the normal to the bc plane": "over 50", "at 16° from [1−10]": "over 50", "at 21° from [111]": "over 50"}, "electron_density_of_states_mass_mₑ": 16, "effective_density_of_conduction_states_at_300_K_per_cm3": 1.5e+21, "conduction_bottom_at": "zone-boundary point k = (0, 0, 0.5)", "distance_to_the_next_conduction_band_of_its_spin_eV": 0.07, "distance_to_the_conduction_bottom_of_the_other_spin_eV": 0.63, "hole_mass_mₑ": "over 50", "hole_masses_by_direction_mₑ": {"along a": 36, "at 5° from the normal to the ac plane": "over 50", "normal to the ab plane": "over 50"}, "hole_density_of_states_mass_mₑ": 9.5, "effective_density_of_valence_states_at_300_K_per_cm3": 7.4e+20, "valence_top_at": "zone-boundary point k = (0.5, 0, 0)", "distance_to_the_next_valence_band_of_its_spin_eV": 0.39, "distance_to_the_valence_top_of_the_other_spin_eV": 0.26}, "ground_state": {"method": "r²SCAN+rVV10", "program": "dft", "energy_above_hull_meV_per_atom": 136, "magnetic_order": "ferromagnetic", "kind_of_order_is_decided_in_this_method": false}, "notes_on_the_results": {"notes": ["Electrons, whose edge lies at the zone-boundary point k = (0, 0, 0.5): 320 mₑ at 26° from the normal to the bc plane, 370 at 16° from [1−10] and 1200 at 21° from [111], with a harmonic mean of 450. Their density-of-states mass, that of one band with both spins which would hold as many carriers as all their valleys do, is 15.5 mₑ. At the edge's own wavevector, the next band of its spin lies 0.22 eV higher. Among the states within 0.1 eV of the edge, that vertical distance falls to about 0.07 eV. The other spin's edge lies about 0.63 eV higher.", "Holes, whose edge lies at the zone-boundary point k = (0.5, 0, 0): 35.7 mₑ along a, 58 at 5° from the normal to the ac plane and 2500 normal to the ab plane, with a harmonic mean of 66. Their density-of-states mass, that of one band with both spins which would hold as many carriers as all their valleys do, is 9.55 mₑ. At the edge's own wavevector, the next band of its spin lies 0.43 eV lower. Among the states within 0.1 eV of the edge, that vertical distance falls to about 0.39 eV. The other spin's edge lies about 0.26 eV lower.", "HSE06 puts the conduction bottom at zone-boundary point k = (0.5, −0.5, 0), so the electrons' masses may differ from these.", "HSE06 puts the valence top at zone-boundary point k = (0, 0.5, 0), so the holes' masses may differ from these.", "The gap of these bands, 1.70 eV, is well under HSE06's, 4.17, but HSE06 can overstate the gaps of such compounds, so either may be the nearer.", "The remaining notes are on the crystal's structure and ground state.", "Its volume ends 5% smaller than in the measured structure from which it began. The calculation leaves out thermal and zero-point expansion.", "The magnetic order is undecided, since the lowest states are too close to rank with confidence."], "on_the_method": {"known_error": "We have no test on magnets or on bands as narrow as its electrons' and holes', whose masses depend strongly on the functional, and whose real carriers often hop as small polarons."}}, "run_times": {"this_property": ["r²SCAN+rVV10 single point with band energies, 5 runs (56 atoms, 96 k-points, spin-polarised): from 38 s (bands at 40 k-points) to 3.2 min (bands at 320 k-points) on 16 vCPUs, summing to 8.4 min.", "BoltzTraP2, band interpolation and Boltzmann transport (56 atoms, 5 bands, 62 irreducible k-points): 3 s on 4 vCPUs (Intel Xeon).", "Together these used 2.3 vCPU-hours."]}}